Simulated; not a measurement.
{"fragment": "SiBr2", "formula": "SiBr2", "covered_by": "Si*, 24 in the cell, or 15.6 a nm²", "face": "NbSi₂(10-12)", "about": "Part of a network of reactions for the thermal atomic layer deposition of NbSi2 on itself. The slab was cut from the crystal at rev-vdW-DF2's lattice (a = 4.810, c = 6.607 Å), and is 7.6 Å thick, with its lowest 52% of atoms held and Si outermost. In rev-vdW-DF2 it had the lowest surface energy, by only 1 to 3%, of 24 endings of 6 low-index faces that aren't polar, each in its smallest cell, at chemical potentials midway between those of the film's equilibria with its two neighbouring solids. In rev-vdW-DF2's tests of this slab with Cl, CO and an adatom, a finer k-mesh than the energies' moved an energy of adsorption by up to 0.006 eV (0.5%), a wider cell (where the site was the same) by 0.01 eV (1.0%), and more held layers by 0.03 eV (2.5%), where the percentages are of those energies' mean size.", "method": "Plane-wave PAW DFT in our DFT code. rev-vdW-DF2 made the structures and vibrations, from starts that learned potentials proposed, and r²SCAN+rVV10, optB88-vdW and RPBE are single points on those structures. optB88-vdW is close kin to rev-vdW-DF2, so their agreement shows little. RPBE has no dispersion, so it binds large fragments too weakly, to the slab and to each other. A star marks what is adsorbed. Energies are electronic, with no zero-point energy unless they say so. PET-MAD ran with D3 dispersion. The slab is Nb27Si60, with its lowest 45 atoms held, in a cell of 1.53 nm² by 27.5 Å, with a dipole correction. Its k-mesh is 2×2 shifted for structures and 3×3 shifted for energies, which are extrapolated from a Gaussian smearing of 0.2 eV. Each energy had a search for lower electronic states. rev-vdW-DF2's also tested for a magnet, and the other methods have spin only where it found one. In a bond or a structure the slab's atoms are marked (s) and the layer's (l), and z is from the slab's highest atom under the layer alone. Atoms count as bonded within 1.22 times the sum of their covalent radii plus 0.1 Å, and hollows of different stacking aren't told apart. Wavenumbers are with the slab held still, so by the reduced mass the stretch of a bond to one of its atoms is too low, by up to about half where that atom is much the lighter. The layer is held still too, so the stretch of a heavy atom's bond to one of its light atoms can be several times too low. The layer serves as the surface. Its atoms stay near their places in the lowest arrangement found in which all touch the slab, and none of the slab's moves by over about 1.8 Å. Each energy is taken against that layer alone. Whatever the equation names is added to the whole layer. Whether such a layer would form, or last at a process's temperature, isn't tested here.", "the_layer_alone_in_rev-vdW-DF2": {"copies_by_their_bonds": {"Si to 1 Nb and 1 Si": 9, "Si to 1 Si": 5, "Si to 1 Nb and 3 Si": 3, "Si to 2 Nb and 1 Si": 2, "Si to 2 Nb and 2 Si": 2, "Si to 2 Nb and 4 Si": 1, "Si to 1 Nb and 2 Si": 1, "Si to 2 Si": 1}, "contacts_of_bonding_length_between_copies": {"Si–Si": 39}, "it_rebuilds_the_face": "It moves atoms of the slab by up to about 0.9 Å."}, "known_errors": ["Against 9 binding energies of H, O and small molecules on Ru, Rh and Ir, derived from measurements, the mean absolute error was 0.33 eV (29% of the mean size) in rev-vdW-DF2, 0.49 (43%) in r²SCAN+rVV10, 0.33 (29%) in optB88-vdW and 0.29 (25%) in RPBE. In rev-vdW-DF2, all of them were too strong. RPBE's error is mostly that of NH₃ and two alkanes, which it binds too weakly or not at all. In rev-vdW-DF2, 7 differences between them of over 0.2 eV (0.61 on average) were 25% off, and 100% had the right sign. So rev-vdW-DF2 missed our pass mark (0.2 eV and 25%, with differences under 50% off and 85% right in sign). Trends between faces are barely tested. No measured case had a halogen, a precursor or a large ligand, or was on Mo or a compound.", "That check is of clean faces. Among spectators only two values were checked, water's binding among O on Ru and CO's barrier to burning among O on Rh (with 0.44 of a layer, against the measured 0.5), and the mean absolute error was 0.18 eV (20% of the mean size) in rev-vdW-DF2, 0.33 (37%) in r²SCAN+rVV10, 0.18 (21%) in optB88-vdW and 0.27 (30%) in RPBE. These are too few for a pass.", "A lower arrangement may exist. A fragment that is no step's reactant has seldom had such a start.", "Of 161 random states and tops on covered faces, a search twice as long from another seed found one lower by over 0.1 eV for 29 (18%), by 1.12 eV at most, and only a higher one for 25. It found one for 1 of the 2 that had none.", "In 14 random cases with no spin in the narrower cells, VASP's r²SCAN+rVV10 gave the saddles' heights over their two ends within 0.008 eV of this program's on average (1.0% of their mean size), and 0.04 eV at worst."], "search": "The learned potential PET-MAD relaxed 112 starts, and then 64 changes to the lowest. Another learned potential relaxed the lowest again, with more starts. DFT relaxed 5 of the proposed structures.", "reaction": "SiBr2(g) → SiBr2*", "its_energy_eV": {"covered": {"rev-vdW-DF2": -2.54, "r²SCAN+rVV10": -2.95, "optB88-vdW": -2.62, "RPBE": -1.76, "range": "1.19 eV, 48% of their mean size (0.41 eV without RPBE)", "signs": "agree"}, "clean": {"rev-vdW-DF2": -2.1, "r²SCAN+rVV10": -2.38, "optB88-vdW": -2.02, "RPBE": -1.28}}, "rise_from_the_clean_face_eV": {"rev-vdW-DF2": -0.44, "r²SCAN+rVV10": -0.58, "optB88-vdW": -0.6, "RPBE": -0.48, "range": "0.16 eV, 30% of their mean size (0.16 eV without RPBE)", "signs": "agree"}, "in_rev-vdW-DF2": {"bonded": "Si to 2 Si", "bonded_on_the_clean_face": "Si to 1 Nb and 1 Si; Br to 1 Nb", "bonds_to_the_slab_Å": {"Si2–Si(l)": [2.33, 2.36]}, "own_bonds_Å": {"Br1–Si2": 2.24, "Si2–Br3": 2.26}, "bader_charge_e": -0.1, "bader_charges_e": {"Br1": -0.63, "Si2": 1.16, "Br3": -0.63}, "work_function_eV": {"the_layer_alone": 4.73, "with_it": 4.86}, "wavenumbers_cm-1": "22 37 42 70 73 156 327 407 440", "structure_Å": "Br1 0.00 0.00 4.86; Si2 1.33 -0.92 3.31; Br3 2.99 -2.04 4.35; Si(l) 2.08 0.53 1.64; Si(l) 0.30 -2.12 1.55"}, "doubts": ["Some of these results are doubtful; see the notes after them."], "notes_on_the_results": {"doubts": ["SiBr2* moves distant atoms of the slab or the layer by up to 0.92 Å, so its energy may include a change of the face itself.", "In rev-vdW-DF2 1 of 5 starts of SiBr2* didn't stay as they were. The lowest of those moved an atom of the surface by 1.9 Å, 0.09 eV above the given state.", "The layer itself may not last. In rev-vdW-DF2 a structure of it in which a copy rose out of contact with the slab lay 0.68 eV lower, and was set aside."]}, "run_times": ["a search for a fragment's layers with the learned potential PET-MAD (120 atoms): 4,608 s on 16 vCPUs (AMD EPYC).", "anneals by molecular dynamics, and relaxations with a learned potential, and not DFT (111 atoms): 106 s on one shared H100.", "relaxations with a learned potential, and not DFT, 2 runs (111 to 114 atoms): 2 to 27 s each on one shared H100.", "rev-vdW-DF2 relaxation of a slab in our DFT code, 13 runs (111 to 114 atoms): 88 to 663 s each on 16 vCPUs (AMD EPYC, Intel Xeon).", "rev-vdW-DF2 single point on a slab in our DFT code, with a search for lower electronic states, 4 runs (111 to 114 atoms): 32 to 546 s each on 16 vCPUs (AMD EPYC, Intel Xeon).", "a search for a fragment's poses with the learned potential PET-MAD (114 atoms): 987 s on 16 vCPUs (Intel Xeon).", "r²SCAN+rVV10 single point on a slab in our DFT code, with a search for lower electronic states, 2 runs (111 to 114 atoms): 161 to 578 s each on 16 vCPUs (AMD EPYC, Intel Xeon).", "optB88-vdW single point on a slab in our DFT code, with a search for lower electronic states, 2 runs (111 to 114 atoms): 80 to 296 s each on 16 vCPUs (AMD EPYC, Intel Xeon).", "RPBE single point on a slab in our DFT code, with a search for lower electronic states, 2 runs (111 to 114 atoms): 51 to 99 s each on 16 vCPUs (AMD EPYC, Intel Xeon).", "rev-vdW-DF2 force constants of an adsorbate by finite differences in our DFT code (114 atoms): 567 s on 16 vCPUs (Intel Xeon)."]}